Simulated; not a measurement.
{"formula": "Mg4In2Ga3", "space_group": "C2/m", "property": "optical response and colour of a metal", "method": {"name": "r²SCAN", "program": "dft", "known_error": "In our tests on 21 metals, its reflectance near 633 nm missed the measured one by 4 percentage points in the median, but by 19 to 28 in copper, TiN and AuAl₂, and in an earlier test by 38 in VN."}, "notes": ["The spectrum is that of independent particles, without local fields or spin–orbit coupling. The free electrons' damping isn't calculated, but taken as 0.1 eV. The transitions between bands are smeared by 0.1 eV, and their lifetimes, which would smooth peaks and dips, are left out.", "A reflectance is a flat surface's at normal incidence, and the colour is that of its mirror reflection in daylight. They and ε are means over polarisations. The film is free-standing and has that mean ε, and the sunlight is AM1.5G. The sphere is far smaller than the wavelength, and a value for a range is a mean over photon energy.", "The lowest plasmon is taken as the first energy at which ε₁ rises through zero with an ε₂ under 2, or under 5 if that zero is sharp. The strongest peak of energy loss can lie far higher. Over 8 eV ε₁ often grazes zero, so the plasmon can be many eV wide, and another zero could have counted. Its energy hasn't been tested against measurement."], "structure": {"cell": {"a": 9.419, "b": 4.38, "c": 9.381, "beta": 107.76}, "sites": [["Mg", "4i", 0.0151, 0, 0.3408], ["Mg", "4i", 0.337, 0, 0.1094], ["In", "4i", 0.3256, 0, 0.7728], ["Ga", "2a", 0, 0, 0], ["Ga", "4i", 0.3471, 0, 0.4448]], "relaxed_in": "r²SCAN", "starting_structure": "a calculated one from the Alexandria database"}, "values": {"unscreened_plasma_energy_of_free_electrons_eV": 7.67, "least_unscreened_plasma_energy_over_polarisations_eV": 7.34, "polarisation_of_plasmon_and_onset": "none, as they are those of the mean ε", "lowest_plasmon_eV": 12.37, "interband_onset_eV": null, "reflectance_percent": {"450 nm": 84, "550 nm": 84, "633 nm": 84, "650 nm": 84}, "permittivity_at_633_nm": {"ε1": -35, "ε2": 23}, "interband_ε2": {"0.5 eV": 160, "0.75 eV": 103, "1 eV": 64, "1.25 eV": 44, "1.5 eV": 35, "2 eV": 22, "3 eV": 7.5, "5 eV": 1.5}, "plasmonic_quality_−ε1/ε2_at_633_nm": 1.5, "colour_CIELAB": {"L*": 93, "a*": 0, "b*": 0, "C*": 0}, "sunlight_absorbed_by_an_opaque_piece_percent": 15, "daylight_through_a_10_nm_film_percent": 13, "width_of_hyperbolic_range_eV": 0.0, "absorption_of_a_small_sphere_in_water_um2_per_um3": {"400 to 700 nm": 5.5, "700 to 1350 nm": 1.5}, "mean_interband_ε2_from_800_to_2500_nm": 75}, "ground_state": {"method": "r²SCAN", "program": "dft", "energy_above_hull_meV_per_atom": 82, "magnetic_order": "none"}, "notes_on_the_results": {"notes": ["The free electrons' plasma energy is 7.67 eV (7.8 at 43° from c, 7.8 along b and 7.3 at 25° from a). With the transitions between bands, the lowest plasmon lies at 12.37 eV, where the mean ε₁ rises through zero and ε₂, with the free electrons' part, is 0.09.", "The mean ε₂ of the transitions between bands is already over 1 at 0.3 eV, the lowest energy that is looked at, so no onset is given. A clear window, in which it stays under 1 just above the plasmon, is looked for only where the plasmon lies under 5 eV.", "At 633 nm, depending on the polarisation, the reflectance runs from 81 to 89%, a contrast of 8 points.", "The absorption of a small sphere of it in water has no strong, clear peak between 0.5 and 5 eV, but rises to 74 μm² per μm³ by 5 eV. The sphere's plasmon needs ε₁ near −3.5 and a small ε₂."]}, "run_times": {"this_property": ["r²SCAN single point with independent-particle optics (9 atoms, 320 k-points, 160-point k-mesh for the optics, 108 bands, k·p interpolation between the k-points): 2.8 min on 4 vCPUs (AMD EPYC)."]}}